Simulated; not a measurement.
{"formula": "V4SiC2", "space_group": "Cmcm", "property": "vacancy", "of": {"defect": "V vacancy", "site": ["V", "4c", 0, 0.4183, 0.25], "charge": 0}, "method": {"name": "r²SCAN supercell, relaxed in a fixed cell", "program": "dft", "known_error": "In 25 pure metals the vacancy's energy was 0.3 eV from the measured one on average and up to 1.1 eV off; no alloy or metallic compound was checked, and of magnetic compounds only two oxides, whose O vacancies were 0.3 and 0.9 eV too high."}, "notes": ["It is in a supercell of 98 atoms that repeats every 9.7 Å.", "In the compound the chemical potential of V is at most its element's, and wherever it is lower, the vacancy costs less by as much.", "An element's sites are numbered in the order in which the structure lists them."], "structure": {"cell": {"a": 3.036, "b": 9.735, "c": 10.282}, "sites": [["V", "4a", 0, 0, 0], ["V", "4c", 0, 0.4183, 0.25], ["V", "8f", 0, 0.2633, 0.6079], ["Si", "4c", 0, 0.108, 0.25], ["C", "8f", 0, 0.3642, 0.0609]], "relaxed_in": "r²SCAN", "starting_structure": "a calculated one from the Alexandria database"}, "values": {"formation_energy_with_its_atom_put_in_its_element_eV": 2.53, "the_same_with_no_atom_moved_eV": 3.09, "element_as": "bcc V (space group Im-3m)", "change_of_net_moment_muB": 0.0}, "ground_state": {"method": "r²SCAN", "program": "dft", "energy_above_hull_meV_per_atom": 54, "magnetic_order": "none"}, "notes_on_the_results": {"notes": ["Of the sites that DFT relaxed, the cheapest is V2.", "Relaxing moves the nearest atoms: 2 C by 0.04 Å outwards; 2 Si by 0.25 Å inwards.", "A learned potential (PET-OMat) gave DFT its first guesses, and found no other low minimum by pushing the atoms around this vacancy. Also relaxed: V3, 0.74 eV higher (its largest move is Si's 0.26 Å). That comparison is only on the relaxation's coarser k-points. A further site was relaxed only with that potential, which puts V1 higher, though it can misrank them."]}, "run_times": {"this_property": ["The learned potential PET-OMat, relaxations of a supercell with a vacancy (97 atoms, 3 defect positions): 62 s on 16 vCPUs (AMD EPYC).", "r²SCAN relaxation in a fixed cell, 3 runs (3×3×3 k-mesh): from 61 s (98 atoms, 4 steps) to 96 s (97 atoms, 5 steps) on 16 vCPUs (AMD EPYC), summing to 4.0 min.", "r²SCAN single point, 9 runs: from 14 s (14 atoms, 189 k-points) to 3.3 min (97 atoms, 144 k-points) on 16 vCPUs (AMD EPYC), summing to 17 min.", "Together these used 5.9 vCPU-hours.", "Its runs, timed or not, include those on the perfect crystal, but not any shared ones behind its element's energy."]}}